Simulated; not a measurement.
{"formula": "Cu6TaO8", "space_group": "F222", "property": "a calculation that gave no result", "of": {"calculation": "magnetocrystalline anisotropy", "settings": {"functional": "r2SCAN", "self-consistent": false}}, "method": {"name": "magnetocrystalline anisotropy, for the crystal as relaxed in r²SCAN+U (U = 3 eV on Cu)", "program": "dft"}, "notes": ["The remaining notes are on the crystal's structure and ground state.", "r²SCAN+U can choose the wrong magnetic order, or give one to a crystal that really has none."], "caution": "The crystal's structure or ground state is in some doubt; see the notes after the results.", "structure": {"cell": {"a": 8.992, "b": 9.188, "c": 9.224}, "sites": [["Cu", "8e", 0.2799, 0, 0], ["Cu", "8f", 0, 0.2485, 0], ["Cu", "8g", 0, 0, 0.2244], ["Ta", "4c", 0.25, 0.25, 0.25], ["O", "16k", 0.0959, 0.119, 0.3651], ["O", "16k", 0.1315, 0.1151, 0.1008]], "relaxed_in": "r²SCAN+U (U = 3 eV on Cu)", "starting_structure": "a calculated one from the Alexandria database"}, "ground_state": {"method": "r²SCAN+U", "program": "dft", "energy_above_hull_meV_per_atom": 136, "magnetic_order": "ferrimagnetic", "kind_of_order_is_decided_in_this_method": false}, "notes_on_the_results": {"notes": ["The anisotropy is not settled, since the spins' response to spin–orbit coupling comes out unstable. An unstable response may be the method's fault, or the calculated collinear order may be no minimum.", "The remaining notes are on the crystal's structure and ground state.", "The crystal's relaxation began in space group Fm-3m with 15 atoms in the primitive cell, and didn't keep that symmetry.", "The magnetic order is undecided, since the lowest states are too close to rank with confidence.", "The crystal comes out as a metal with its U, which suits insulators: a U favours moments, and an order of charges or orbitals that would open a gap can be missed."]}, "run_times": {"this_calculation": ["r²SCAN single point with force-theorem magnetic anisotropy, stopped by an error, 3 runs (15 atoms, 6×6×6 k-mesh, spin-polarised): 94 s to 2.5 min each on 16 vCPUs (AMD EPYC), summing to 5.8 min."]}}